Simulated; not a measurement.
{"formula": "InTiSnCl6", "space_group": "C2", "property": "band gap", "method": {"name": "HSE06, without phonons or spin–orbit coupling, but for the values that name the coupling", "program": "dft", "known_error": "In our tests on 44 magnetic insulators of 3d metals, HSE06 missed the measured gap, mostly an edge of absorption, by 0.7 eV on average, and was usually too wide."}, "notes": ["The least direct gap is taken within one spin.", "HSE06's band edges were sought on its k-mesh, at points where the ground state's bands lie at or near their edges, and where its own levels pointed to a narrower gap. So a place that symmetry doesn't fix is usually taken from those bands, and is only rough.", "HSE06 can hold up moments and open a false gap in a compound that is really a metal, as many with one d electron or a mixed valence are.", "That is with the moments along c, and is only an estimate, since a magnet's band edges may be other states in the two methods.", "Coordinates of k are in the reciprocal axes of the conventional cell.", "The remaining notes are on the crystal's structure and ground state.", "r²SCAN+U+rVV10 can choose the wrong magnetic order, or give one to a crystal that really has none.", "A U can give moments to a compound with one d electron that really has none, as it does the metal SrVO₃, and VO₂, whose ions really pair.", "With a U, an order of the d orbitals can distort a crystal far more than it really does."], "caution": "The crystal's structure or ground state is in some doubt; see the notes after the results.", "values": {"band_gap_eV": 2.44, "gap_type": "indirect", "valence_top_at": "zone-boundary point k = (0, 1, 0)", "conduction_bottom_at": "near k = (0.59, 0.01, −0.48)", "least_direct_gap_eV": 2.61, "least_direct_gap_at": "zone-boundary point k = (0, 1, 0)", "band_gap_with_spin_orbit_eV": 2.44, "sizes_of_the_largest_moments_within_atomic_spheres_μB": {"Ti": 0.82}}, "structure": {"cell": {"a": 7.623, "b": 10.672, "c": 6.252, "beta": 93.62}, "sites": [["In", "2a", 0, 0, 0], ["Ti", "2b", 0, 0.3271, 0.5], ["Sn", "2b", 0, 0.6904, 0.5], ["Cl", "4c", 0.1428, 0.4986, 0.7168], ["Cl", "4c", 0.1827, 0.1721, 0.711], ["Cl", "4c", 0.2109, 0.3206, 0.2379]], "relaxed_in": "r²SCAN+U+rVV10 (U = 1.4 eV on Ti)", "starting_structure": "a calculated one from the Alexandria database"}, "ground_state": {"method": "r²SCAN+U+rVV10", "program": "dft", "energy_above_hull_meV_per_atom": 54, "band_gap_eV": 1.6, "band_gap_with_spin_orbit_eV": 1.6, "magnetic_order": "ferromagnetic", "kind_of_order_is_decided_in_this_method": false}, "notes_on_the_results": {"notes": ["Both edges belong to the majority spin.", "Spin–orbit coupling doesn't change the gap in r²SCAN+U+rVV10 on this structure, and so is taken not to change HSE06's.", "The remaining notes are on the crystal's structure and ground state.", "The crystal's relaxation moved far from the starting structure.", "The crystal's relaxation began in space group P312 with 9 atoms in the primitive cell, and didn't keep that symmetry.", "The magnetic order is undecided, since the lowest states are too close to rank with confidence.", "The gap depends on the order: in r²SCAN+U+rVV10 and on the same k-points, another state, with opposed spins and no net moment, has a gap that is 0.13 eV wider."]}, "run_times": {"this_property": ["HSE06 single point with band energies (9 atoms, 30 k-points, bands at 6 k-points, spin-polarised): 67 s on 16 vCPUs (Intel Xeon)."]}}